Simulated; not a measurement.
{"what": "Modifying a surface, as before an etch: added F, on bare Al(100)", "coverage": "1 F atom in the cell, which is 0.8 per nm², or 1/16 for each (1×1) cell of the unreconstructed face", "series": "The coverage changes, through 1, 4, 8, 12, 16, 24 and 32 in the cell.", "method": "Plane-wave PAW DFT in our DFT code, with a smooth cutoff centred on 570 eV, a Γ-centred 3×3 mesh, a dipole correction, and Gaussian smearing of 0.2 eV, extrapolated to zero. Slabs and gases were relaxed in r²SCAN+rVV10. RPBE and rev-vdW-DF2 are single points on the r²SCAN+rVV10 structures and lattice, and of those only rev-vdW-DF2 has dispersion. The cell keeps the untreated lattice, so a modified layer can be strained. Energies have no zero-point, thermal or spin–orbit terms, and none is a barrier. Each slab's energy had a search for lower electronic states, spin-polarised ones included. Each gas is the lowest of a few shapes, in each functional's own lowest spin, which needn't be the measured ground state.", "starting_surface": "Al₈₀, over 127.3 Å². The slab was cut from the bulk crystal, with 5 atomic layers. The lowest 2 are held at the bulk's places.", "search": "Basin hopping with short anneals, on the learned potentials PET-MAD-XS and PET-MAD-S (1.6), which have no spin, tried 5,553 structures, with the added atoms on the surface, in its bonds and beneath it. The lowest structures with other added elements were also tried here, first on a learned potential. The surface's own atoms could move, but none was added or lost. A structure didn't count if a molecule had come off, if two like added atoms had bonded, if one lay among the held atoms, or if it stood over 6 Å above the starting top. DFT calculated 4 of them and relaxed 2, with PET-MAD-S choosing the optimiser's steps. DFT ranked them without spin, apart from the few that had a search for lower states. The lowest in this cell needn't be the real surface's form, nor one that it can reach.", "known_errors": "This kind's check against measurements passed for structures, and missed for energies and levels. In r²SCAN+rVV10, 25 bond lengths of adatoms on metals, Si and Ge were off by a mean 1.3% (0.03 Å), and the commonest site was right in all 30 layers, though for I on Ni(100) the lowest structure was a rebuilt one, and not the measured overlayer. It overbound H, O, Cl and I on metals by a mean 12% of the bond to the free atom (0.41 eV in 14 cases, against a mark of 8%), and by 28% in the four with a halogen. On those 14, rev-vdW-DF2 erred by 12% and RPBE by 5%. They take the lowest calculated coverage, which can be below the measured one. In r²SCAN+rVV10, eight changes of a work function, ionisation energy or electron affinity were off by a mean 38% (0.51 eV, against a mark of 25%), and 11 of 12 measured signs were right. The largest error was 87% (2.6 eV), for O on diamond, where the search found a rebuilt layer that the real surface needn't have. Against nine measured enthalpies of reactions among main-group gases, the bare electronic energies were off by a mean 2% (0.16 eV) in r²SCAN+rVV10, 8% in RPBE, 5% in rev-vdW-DF2 and 2% in HSE06. Against four of tungsten's fluorides, which also lack spin–orbit coupling, r²SCAN+rVV10 overbound by a mean 7% (0.9 eV). Removal energies haven't been checked against measurements, and aren't etch rates. They can jump by several eV between coverages, with how well the hole heals. Of about 1,600 whose remaining atoms another calculation also reached, a fifth were over 10% lower with the rest in its lowest known form. RPBE's removal energies can be far below the others'. In one test each on Si, TiN and HfO₂, relaxing the slabs in RPBE at its own volume raised them by 1, 5 and 19% (up to 0.65 eV), which closed under a fifth of that difference. A second search, twice as hard and from another seed, ended over 0.05 eV a cell above or below the first in 3 of 78 plain overlayers, and in 33 of 76 rebuilt layers. Those 33 differed by a median 3% of the mean reaction energy (0.04 eV), and four by over 10%. On the same structures and one k-point, VASP differed from our DFT code by a mean 0.7% in both 173 reaction energies (0.01 eV) and 100 removal energies (0.03 eV).", "lowest_structure_in_r²SCAN+rVV10": "The added atoms lie on the surface, and break none of its back bonds.", "reaction_energies_eV (negative is downhill)": [{"reaction": "1/2 F₂(g) → F(surface)", "mean_from_the_starting_surface": {"r²SCAN+rVV10": -4.39, "RPBE": -3.85, "rev-vdW-DF2": -4.19}, "methods_on_its_sign": "they agree"}, {"reaction": "F(g) → F(surface)", "mean_from_the_starting_surface": {"r²SCAN+rVV10": -5.25, "RPBE": -4.83, "rev-vdW-DF2": -5.37}, "methods_on_its_sign": "they agree"}, {"reaction": "HF(g) → F(surface) + 1/2 H₂(g)", "mean_from_the_starting_surface": {"r²SCAN+rVV10": -1.57, "RPBE": -1.15, "rev-vdW-DF2": -1.48}, "methods_on_its_sign": "they agree"}], "taking_off_an_atom": {"about": "The energy to take one atom of the surface into the gas, alone or with ligands from within 5 Å. PET-MAD-S ranked up to 12 unlike atoms that have enough within that reach, mostly with only their own and the nearest others, and DFT relaxed what the easiest of those left behind. That had no further search, so each value is an upper bound on its reaction's energy in this cell. A lone atom was taken from a modified site. Bonds and moves are net changes, since a like atom can drop into the hole. Only these products were tried.", "from_this_surface": [{"leaves_as": "Al(g)", "its_unpaired_electrons_in_r²SCAN+rVV10": 1, "energy_eV": {"r²SCAN+rVV10": 4.14, "RPBE": 3.39, "rev-vdW-DF2": 3.66}, "methods_on_the_sign": "they agree", "bonds_cut": {"Al–Al": 8, "Al–F": 1}, "atoms_tried": 1, "largest_move_of_the_rest_Å": 0.85}, {"leaves_as": "AlF(g)", "its_unpaired_electrons_in_r²SCAN+rVV10": 0, "energy_eV": {"r²SCAN+rVV10": 2.45, "RPBE": 1.59, "rev-vdW-DF2": 1.87}, "methods_on_the_sign": "they agree", "bonds_cut": {"Al–Al": 8, "Al–F": 2}, "its_ligands": "It had none of its 1 ligand, and took 1 from other atoms.", "atoms_tried": 3, "largest_move_of_the_rest_Å": 0.16}], "from_the_starting_surface": [{"leaves_as": "Al(g)", "its_unpaired_electrons_in_r²SCAN+rVV10": 1, "energy_eV": {"r²SCAN+rVV10": 4.15, "RPBE": 3.53, "rev-vdW-DF2": 3.69}, "methods_on_the_sign": "they agree", "bonds_cut": {"Al–Al": 8}, "atoms_tried": 1, "largest_move_of_the_rest_Å": 0.09}]}, "the_modified_layer": {"about": "All in r²SCAN+rVV10, as means over each group. For the surface's own atoms, two numbers are the values before and after the modification. Bonds are judged by distance. A back bond joins two of the starting surface's atoms, other than H and terminal groups, and counts as broken once it's 25% longer or another atom has gone into it. ICOHP (more negative for a stronger covalent bond, and not a bond energy) and the bond order ICOBI come from our DFT code's own, still provisional projection, and compare only between bonds of the same elements. Bader's charges are left out where their basins are in doubt. Löwdin's depend on the projection, and show only trends.", "added_atoms": [{"atoms": "1 F, bonded to 2 Al", "height_over_those_Å": 1.16, "Bader_charge_e": -1.01, "Löwdin_charge_e": -0.47, "F–Al": {"length_Å": 1.861, "ICOHP_eV": -4.26, "ICOBI": 0.34}}], "lowest_and_highest_added_atom_over_the_starting_top_Å": [1.22, 1.22], "mean_distance_to_the_nearest_like_added_atom_Å": {"F": 11.28}, "the_surface's_atoms": [{"atoms": "2 Al, bonded to 1 F of the added atoms", "rise_Å": 0.06, "Bader_charge_e": [0.0, 0.55], "change_of_Löwdin_charge_e": 0.34, "back_bonds_an_atom": {"before": 8.0, "kept": 8.0}, "kept_back_bonds": {"to": "Al", "length_Å": [2.84, 2.868], "ICOHP_eV": [-2.06, -1.85], "ICOBI": [0.32, 0.271]}}], "broken_back_bonds_in_the_cell": 0}, "levels_eV": {"work_function_before_and_after": {"r²SCAN+rVV10": [4.42, 4.42], "RPBE": [4.24, 4.24], "rev-vdW-DF2": [4.44, 4.45]}, "its_change": {"r²SCAN+rVV10": 0.0, "RPBE": 0.0, "rev-vdW-DF2": 0.01}}, "other_structures": {"others_that_r²SCAN+rVV10_relaxed_to_within_0.01_to_0.2_eV_a_cell": 0, "some_with_other_sites_or_bonds (which needn't be the next lowest)": [{"r²SCAN+rVV10_energy_above_this_one_eV_a_cell": 0.24, "added_atoms": "1 F bonded to 1 Al. Broken bonds of the surface's own: 7. New ones: 3."}]}, "structure": {"about": "Relaxed in r²SCAN+rVV10, in Cartesian Å, and without its 48 deepest atoms.", "cell": [[11.281, 0.0, 0.0], [0.0, 11.281, 0.0], [0.0, 0.0, 27.0]], "added": ["F 2.82 7.05 11.28"], "others": ["Al 1.36 7.05 10.12", "Al 4.28 7.05 10.12", "Al 7.04 7.05 10.08", "Al 9.88 7.05 10.08", "Al 7.05 1.41 10.05", "Al 9.87 1.41 10.05", "Al 1.41 1.41 10.05", "Al 4.23 1.41 10.05", "Al 7.06 4.22 10.05", "Al 9.86 9.88 10.05", "Al 9.86 4.22 10.05", "Al 7.06 9.88 10.05", "Al 1.39 9.91 10.03", "Al 1.39 4.19 10.03", "Al 4.25 9.91 10.03", "Al 4.25 4.19 10.03", "Al 2.82 5.66 8.05", "Al 2.82 8.45 8.05", "Al 8.46 5.64 8.01", "Al 8.46 8.46 8.01", "Al 5.65 5.64 8.00", "Al 8.46 0.01 8.00", "Al 8.46 2.82 8.00", "Al 11.27 5.64 8.00", "Al 11.27 8.46 8.00", "Al 5.65 8.46 8.00", "Al 2.82 0.00 8.00", "Al 2.82 2.82 8.00", "Al 5.64 0.00 8.00", "Al 5.64 2.82 8.00", "Al 11.28 0.00 8.00", "Al 11.28 2.82 8.00"]}, "run_times": ["r²SCAN+rVV10 relaxation of the starting surface in our DFT code, with other functionals' single points (80 atoms): 483 s on 16 vCPUs (AMD EPYC).", "r²SCAN+rVV10 relaxations of a gas in our DFT code, with other functionals' single points, 6 runs (1 to 2 atoms): 29 to 1,851 s each on 8 vCPUs (AMD EPYC, Intel Xeon).", "relaxations with the treatment undone, on the learned potential PET-MAD-S (1.6): 51 s on 32 vCPUs (AMD EPYC 9755).", "r²SCAN+rVV10 relaxations of the surfaces that products leave behind, in our DFT code, with other functionals' single points, 2 runs (79 to 80 atoms): 446 to 731 s each on 32 vCPUs (Intel Xeon).", "basin hopping on the learned potentials PET-MAD-XS and PET-MAD-S (1.6), 2 runs (81 atoms): 860 to 930 s each on 16 vCPUs (AMD EPYC).", "r²SCAN+rVV10 relaxations of a coverage's candidates in our DFT code, with other functionals' single points (81 atoms): 693 s on 32 vCPUs (Intel Xeon).", "relaxations with a learned potential, and not DFT, 2 runs (81 atoms): 1 s each on one shared H100."]}